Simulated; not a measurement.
{"formula": "Na2B4O7", "space_group": "P-1", "property": "relaxed structure and ground state", "method": {"name": "PBE0", "program": "dft", "in_general": "The crystal is relaxed with density functional theory in a plane-wave PAW code, using PBE0, a hybrid functional with a quarter of exact exchange, with spin. DFT starts from a learned potential's guess (PET-MAD or PET-OMat) where that lies near the starting structure, and from the starting structure too where the guess goes far. A few collinear magnetic orders are tried wherever a moment survives, and the relaxation keeps the starting symmetry unless such an order lowers it. All this is at 0 K, for perfectly ordered crystals, without zero-point energy, spin–orbit coupling, a Hubbard U or long-range dispersion forces. Here r²SCAN relaxes each crystal first and searches its magnetic orders. PBE0 then relaxes it again on a coarser k-mesh, and its energy is corrected to the usual mesh by the change that r²SCAN shows between the two. In HSE06, where we tested it, that leaves an error of about 2 meV per atom in an insulator, and up to 20 in a metal. Where both functionals give a crystal no moments and a gap of over 0.15 eV, and r²SCAN shows that the coarser mesh displaces its structure, that is corrected in the same way."}, "values": {"volume_Å3_per_atom": 11.48, "density_g_per_cm3": 2.24, "formation_energy_eV_per_atom": -2.458, "band_gap_eV": 7.13, "least_direct_gap_eV": 7.19, "magnetic_order": "none"}, "structure": {"cell": {"a": 6.554, "b": 8.693, "c": 10.531, "alpha": 93.18, "beta": 94.44, "gamma": 90.75}, "sites": [["Na", "2i", 0.0231, 0.0437, 0.2715], ["Na", "2i", 0.0604, 0.5828, 0.6434], ["Na", "2i", 0.3268, 0.1572, 0.4821], ["Na", "2i", 0.3907, 0.3619, 0.8887], ["B", "2i", 0.1067, 0.3138, 0.0771], ["B", "2i", 0.1542, 0.7524, 0.0898], ["B", "2i", 0.1659, 0.7771, 0.471], ["B", "2i", 0.2528, 0.7392, 0.8687], ["B", "2i", 0.3372, 0.5602, 0.3604], ["B", "2i", 0.3766, 0.82, 0.2977], ["B", "2i", 0.4267, 0.3246, 0.2275], ["B", "2i", 0.4504, 0.9427, 0.7766], ["O", "2i", 0.0215, 0.8169, 0.5443], ["O", "2i", 0.0315, 0.7052, 0.836], ["O", "2i", 0.0493, 0.2869, 0.9478], ["O", "2i", 0.1896, 0.8166, 0.2097], ["O", "2i", 0.1891, 0.6151, 0.4385], ["O", "2i", 0.2858, 0.8995, 0.8377], ["O", "2i", 0.3008, 0.7269, 0.0078], ["O", "2i", 0.3028, 0.3572, 0.1082], ["O", "2i", 0.3085, 0.8749, 0.4228], ["O", "2i", 0.3471, 0.4062, 0.3399], ["O", "2i", 0.3644, 0.6336, 0.791], ["O", "2i", 0.4009, 0.159, 0.2538], ["O", "2i", 0.4553, 0.0909, 0.7402], ["O", "2i", 0.456, 0.6625, 0.3056]], "relaxed_in": "PBE0", "starting_structure": "a measured one from the Crystallography Open Database", "before_relaxation": {"space_group": "P-1", "cell": {"a": 6.549, "b": 8.626, "c": 10.491, "alpha": 93.25, "beta": 94.87, "gamma": 90.84}, "sites": [["Na", "2i", 0.0229, 0.0362, 0.2725], ["Na", "2i", 0.0608, 0.5781, 0.6437], ["Na", "2i", 0.3247, 0.1606, 0.4823], ["Na", "2i", 0.3898, 0.367, 0.8875], ["B", "2i", 0.1079, 0.3192, 0.0778], ["B", "2i", 0.1555, 0.7444, 0.0909], ["B", "2i", 0.1715, 0.7778, 0.4741], ["B", "2i", 0.2507, 0.7399, 0.8685], ["B", "2i", 0.3445, 0.556, 0.3666], ["B", "2i", 0.3817, 0.8155, 0.2994], ["B", "2i", 0.4291, 0.3227, 0.2288], ["B", "2i", 0.4489, 0.9466, 0.7797], ["O", "2i", 0.0253, 0.8189, 0.5449], ["O", "2i", 0.0281, 0.7053, 0.8351], ["O", "2i", 0.049, 0.2966, 0.9473], ["O", "2i", 0.1913, 0.8067, 0.2124], ["O", "2i", 0.1965, 0.6127, 0.4443], ["O", "2i", 0.284, 0.9026, 0.8408], ["O", "2i", 0.3016, 0.7226, 0.008], ["O", "2i", 0.3049, 0.3636, 0.1101], ["O", "2i", 0.3144, 0.8756, 0.4243], ["O", "2i", 0.3513, 0.4007, 0.345], ["O", "2i", 0.3607, 0.6348, 0.7879], ["O", "2i", 0.4005, 0.1544, 0.2497], ["O", "2i", 0.4516, 0.096, 0.7425], ["O", "2i", 0.4653, 0.6584, 0.3116]]}}, "measured": ["Measured at 298 K: a = 6.549 Å, b = 8.626 Å, c = 10.491 Å, α = 93.25°, β = 94.87° and γ = 90.84° (Nishiyasu and Kyono, Journal of Mineralogical and Petrological Sciences, 2023; COD 1570775). The relaxed volume is 1.3% larger. In the measured cell, the relaxed fractional coordinates put every atom within 0.10 Å of its measured place."], "notes_on_the_results": {"notes": ["Relaxed Na₂B₄O₇: space group P-1, 52 atoms in the primitive cell, 11.48 Å³ per atom, 2.24 g/cm³", "Neighbours: Na1 and Na4 have 6 O at 2.27 to 2.84 Å [more O from 3.14 Å]. Na2 has 6 O at 2.26 to 2.69 Å. Na3 has 7 O at 2.29 to 2.92 Å [1 more O at 3.49 Å]. B1, B2, B3, B5 and B8 have 3 O at 1.31 to 1.44 Å. B4, B6 and B7 have 4 O at 1.43 to 1.49 Å. O1 has 1 B at 1.31 Å and 3 Na (1 at 2.27, 1 at 2.29 and 1 at 2.35 Å). O2, O5, O11 and O12 have 2 B at 1.35 to 1.49 Å (117 to 124° apart) and 2 Na at 2.26 to 2.68 Å. O3, O4, O6, O7 and O8 have 2 B at 1.35 to 1.48 Å (119 to 130° apart) and 1 Na at 2.32 to 2.46 Å. O9 has 2 B at 1.40 and 1.48 Å (114° apart) and 3 Na (1 at 2.50, 1 at 2.54 and 1 at 2.84 Å). O10 and O13 have 2 B at 1.35 to 1.48 Å (126 to 130° apart) and 2 Na at 2.69 to 2.87 Å. O14 has 2 B at 1.36 and 1.48 Å (116° apart) and 2 Na at 2.35 and 2.92 Å. The shortest Na–B distance is 2.67 Å and Na–Na 2.98 Å.", "Formation energy: −2.458 eV per atom, from bcc Na (space group Im-3m), α-rhombohedral B (space group R-3m) and O₂ molecules.", "Magnetism: no moments.", "r²SCAN had relaxed the crystal to 11.23 Å³ per atom.", "Band gap (PBE0): 7.13 eV, indirect, from the zone-boundary point k = (0, 0.5, −0.5) to Γ. The least direct gap is 7.19 eV, at Γ. On this structure r²SCAN's gap is 5.18 eV, and its least direct gap is 5.24 eV. Here k is in the reciprocal axes of the conventional cell."]}, "run_times": {"this_calculation": ["The learned potential PET-MAD, first guess at the structure, which DFT may not use (52 atoms): 20 s on 4 vCPUs (Intel Xeon).", "r²SCAN single point, 3 runs (52 atoms): from 16 s to 54 s (both of those: 72 k-points) on 16 vCPUs, summing to 94 s.", "r²SCAN single point (52 atoms, 6 k-points): 26 s on 4 vCPUs (Intel Xeon).", "r²SCAN relaxation (52 atoms, 18 k-points, 6 steps): 11 s on 16 vCPUs (AMD EPYC).", "PBE0 relaxation (52 atoms, 6 k-points, 9 steps): 67 s on 16 vCPUs (AMD EPYC).", "r²SCAN single point with band energies, 2 runs (52 atoms, 18 k-points): 11 s (bands at 29 k-points) and 23 s (bands at 72 k-points) on 16 vCPUs (AMD EPYC).", "PBE0 single point with band energies (52 atoms, 12 k-points, bands at 1 k-point): 48 s on 16 vCPUs (AMD EPYC).", "Together these used 71 vCPU-minutes."]}}